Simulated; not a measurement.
{"film": "amorphous In–Ga–Zn oxide (In:Ga:Zn = 3:1:1)", "defect": "an oxygen vacancy", "method": "Plane-wave PAW DFT in VASP 6.6.1, with the potentials In_d, Ga_d_GW, Zn, O and H, at 450 eV, in a periodic amorphous cell of about 72 metal atoms, made self-consistent at the one k-point (¼, ¼, ¼). Each run begins with a rough one in PBEsol, which in a charged cell gives a BRMIX warning, as it starts from neutral atoms. Every run is a single point at a structure that r²SCAN relaxed in our DFT code, in a cell that a learned potential had quenched. A defect's structure is a minimum from a search about one site. It needn't be the lowest there, nor its charge the stable one. The cell has one defect for about 100 O, and a uniform background cancels any charge. Its O are matched to the perfect film's by the least movement, which also names any vacant site, and a distance from the defect is from the nearest of that site and its H. The O K edge is the absorption of X-rays by one O's 1s electron, in the dipole approximation, as the mean of three polarisations. The cell is made self-consistent, without spin, with a whole 1s electron or half of one taken from that O and from the cell, in the meta-GGA r²SCAN or LAK. With that density held, the empty levels are found at four special k-points. A line's energy is its level, plus the cost in total energy of the whole hole in the same functional, plus one constant for each method, which puts crystalline ZnO's highest peak at 537.6 eV, the median of seven published spectra, which span 1.1 eV. Lines are Gaussians, 1 eV wide at half height, and there are no vibrations or excitations of a second electron. Everything is for 528 to 548 eV. The edge is where the cross-section first reaches 0.25 Mb, the mean energy is weighted by it, and a peak is a maximum that stands out by 3% of the highest. An initial-state shift is the depth of r²SCAN's 1s level with no hole, less the mean in the perfect cell. For that, the levels of the half of the atoms that lie furthest from the defect are aligned with the perfect cell's. The O is the hydroxyl's, or at a vacancy the one within 4 Å whose level the vacancy changes most, up or down. It's compared with the O at the same site of the perfect film. A film's spectrum would be the mean over all its O. The initial-state shifts aren't corrected for the charged defect's periodic images or background. In, Ga and Zn count as bonded to O within 2.65, 2.35 and 2.5 Å, and to H within 2.45, 2.2 and 2.25, and H to O within 1.3.", "film's_making": "The film is modelled by 8 cubic, periodic and stoichiometric cells of 168 atoms, with no surface and no hydrogen of their own. A learned potential cooled each from a melt, at 10 K/ps from 1,900 to 700 K, at no pressure. r²SCAN relaxed the cells to zero pressure, though a cube keeps a shear stress of about 1 GPa, and aged them: it put a vacancy (neutral, and +2) or a proton at each O, or a hydride beside each metal atom, relaxed, undid that and relaxed again, and kept any form that was over 0.04 eV lower with no O–O or metal–metal bond. A wider search can still find lower ones. A sputtered or ALD film isn't made so, and its structure may differ.", "known_errors": "At three sites in r²SCAN with a whole hole, a 3×3×3 mesh in place of the four k-points changed the cross-section by 1% on average, and moved the edge and peaks by at most 0.1 eV, though a faint peak can come or go. No larger cell was tried, and no second code has repeated a spectrum.", "lab_check": "Six measured peaks of crystalline β-Ga₂O₃, In₂O₃ and Mg(OH)₂ were compared with our nearest ones. On the scale that we had fixed beforehand, from the highest peaks of ZnO and MgO, r²SCAN's with a whole hole were 1.0 eV off on average, or 30% of the peaks' spacing, which misses our bar of 15%. That matched different peaks of MgO, so after seeing the spectra we set the scale here on ZnO alone. On it the miss is 0.5 eV (15%) with a whole hole in either functional, which is no fresh test. Half a hole does as well on the oxides, but gives no separate first peak in the hydroxide. The heights weren't checked, and we found no measured spectrum of a film like these or of a defect.", "series": "O K edges: oxygen vacancies in amorphous In–Ga–Zn oxide (In:Ga:Zn = 3:1:1)", "cell": {"name": "cell 3, site 118", "atoms_with_no_defect": "In42 Ga14 Zn14 O98", "side_Å": 13.0, "film's_density_g/cm³": 6.27}, "charge": "+2", "metals_about_the_vacant_site_in_the_perfect_film": "In2Zn2", "atoms_within_4_Å_of_the_defect_or_described_below,_by_their_numbers_in_this_cell,_xyz_in_Å": "the vacant site: 0.00 0.00 0.00; Zn 59: 1.69 0.30 1.41; O 156: -0.47 -2.51 0.17; Zn 65: -0.71 -1.64 1.97; O 83: 0.70 2.71 -0.46; In 22: -2.85 0.14 0.01; O 114: 2.52 -1.38 0.49; O 130: -2.26 -0.92 -1.60; O 121: 0.82 -0.76 2.76; O 87: -2.00 2.02 0.94; O 138: 0.91 1.99 2.13; O 147: -2.27 -0.47 2.04; Ga 46: -1.21 -2.41 -1.51; Ga 42: -0.34 2.88 1.13; In 41: 1.93 -1.97 -1.51; O 129: 0.17 -1.80 -2.64; O 149: 1.18 1.30 -3.06; O 92: 3.25 1.25 0.69; Ga 43: 0.35 2.72 -2.30; Ga 45: 2.52 2.80 -0.04; O 80: -1.42 2.51 -2.60; O 101: 3.27 -0.45 -2.06", "about_this_form": ["The perfect film here is a lower form of the cell, to which the search for this defect led."], "O": "atom 121", "is": "the most changed O within 4 Å", "neighbours_(and_how_many_O_each_metal_has)": "Zn at 1.93 Å (4 O), Zn at 1.94 Å (4 O), Zn at 1.96 Å (4 O), In at 2.09 Å (5 O)", "from_the_defect_Å": 2.98, "in_the_perfect_film": "Zn at 1.92 Å (4 O), Zn at 1.97 Å (5 O), Zn at 1.98 Å (5 O), In at 2.13 Å (6 O)", "moved_from_there_Å": 0.08, "initial-state_shift_in_r²SCAN_eV": 0.36, "of_which_the_change_from_the_perfect_film_eV": 0.47, "absorption_in_the_perfect_film": {"cross-section_in_Mb_at_every_0.5_eV_from_528_eV": {"r²SCAN, whole hole": "0.00 0.00 0.00 0.00 0.00 0.01 0.03 0.07 0.15 0.28 0.42 0.55 0.75 1.01 1.28 1.35 1.09 0.83 0.73 0.66 0.67 0.68 0.69 0.69 0.61 0.51 0.47 0.45 0.40 0.36 0.35 0.35 0.37 0.37 0.35 0.35 0.34 0.32 0.31 0.31 0.34", "r²SCAN, half a hole": "0.00 0.00 0.00 0.00 0.01 0.03 0.06 0.12 0.20 0.29 0.36 0.46 0.64 0.91 1.19 1.32 1.17 1.05 0.97 0.90 0.87 0.85 0.91 0.90 0.78 0.68 0.63 0.57 0.50 0.45 0.43 0.44 0.46 0.44 0.43 0.41 0.39 0.36 0.35 0.36 0.40", "LAK, whole hole": "0.00 0.00 0.00 0.00 0.00 0.01 0.03 0.07 0.16 0.29 0.42 0.56 0.79 1.05 1.28 1.26 1.01 0.81 0.71 0.62 0.63 0.64 0.65 0.65 0.57 0.49 0.45 0.43 0.39 0.35 0.35 0.36 0.36 0.36 0.34 0.34 0.33 0.31 0.30 0.30 0.34"}, "peaks_in_eV_(and_Mb)": {"r²SCAN, whole hole": "535.3 (1.37), 539.3 (0.70)", "r²SCAN, half a hole": "535.4 (1.32), 539.2 (0.92)", "LAK, whole hole": "535.2 (1.31), 539.2 (0.66)"}, "edge_eV": {"r²SCAN, whole hole": 532.38, "r²SCAN, half a hole": 532.25, "LAK, whole hole": 532.34}, "mean_energy_eV": {"r²SCAN, whole hole": 538.61, "r²SCAN, half a hole": 538.89, "LAK, whole hole": 538.56}}, "absorption_with_the_defect": {"cross-section_in_Mb_at_every_0.5_eV_from_528_eV": {"r²SCAN, whole hole": "0.00 0.00 0.00 0.00 0.00 0.01 0.03 0.08 0.19 0.42 0.63 0.70 0.64 0.69 0.96 1.19 1.08 0.86 0.79 0.74 0.68 0.67 0.64 0.59 0.56 0.49 0.47 0.51 0.54 0.52 0.48 0.44 0.39 0.36 0.34 0.33 0.33 0.33 0.34 0.36 0.35", "r²SCAN, half a hole": "0.00 0.00 0.00 0.00 0.01 0.02 0.06 0.13 0.26 0.43 0.58 0.65 0.63 0.66 0.88 1.15 1.14 1.04 0.99 0.94 0.91 0.85 0.78 0.74 0.67 0.61 0.62 0.65 0.66 0.64 0.59 0.54 0.48 0.43 0.41 0.41 0.40 0.40 0.42 0.41 0.38", "LAK, whole hole": "0.00 0.00 0.00 0.00 0.00 0.01 0.04 0.11 0.26 0.49 0.61 0.61 0.57 0.72 1.04 1.19 0.99 0.81 0.76 0.69 0.64 0.63 0.60 0.56 0.53 0.46 0.45 0.49 0.52 0.50 0.46 0.42 0.37 0.34 0.33 0.32 0.33 0.33 0.35 0.36 0.33"}, "peaks_in_eV_(and_Mb)": {"r²SCAN, whole hole": "533.4 (0.70), 535.6 (1.20), 542.0 (0.54)", "r²SCAN, half a hole": "535.7 (1.18), 542.0 (0.66)", "LAK, whole hole": "533.2 (0.62), 535.4 (1.19), 541.9 (0.52)"}, "edge_eV": {"r²SCAN, whole hole": 532.15, "r²SCAN, half a hole": 531.97, "LAK, whole hole": 531.97}, "mean_energy_eV": {"r²SCAN, whole hole": 538.76, "r²SCAN, half a hole": 539.02, "LAK, whole hole": 538.7}}, "change_from_the_perfect_film_eV": {"edge": {"r²SCAN, whole hole": -0.23, "r²SCAN, half a hole": -0.28, "LAK, whole hole": -0.37}, "mean energy": {"r²SCAN, whole hole": 0.15, "r²SCAN, half a hole": 0.12, "LAK, whole hole": 0.14}}, "run_times": ["r²SCAN ground state, with core levels and field gradients, in VASP, 2 runs (167 to 168 atoms): 441 to 681 s each on 16 vCPUs (AMD EPYC).", "r²SCAN single point with a core hole, and its absorption at that density, in VASP, 2 runs (167 to 168 atoms): 2,048 to 2,668 s each on 16 vCPUs (AMD EPYC).", "r²SCAN single point with half a core hole, and its absorption at that density, in VASP, 2 runs (167 to 168 atoms): 2,465 to 3,025 s each on 16 vCPUs (AMD EPYC, Intel Xeon).", "LAK single point with a core hole, and its absorption at that density, in VASP, 2 runs (167 to 168 atoms): 2,548 to 3,093 s each on 16 vCPUs (AMD EPYC).", "LAK ground state, with core levels and field gradients, in VASP, 2 runs (167 to 168 atoms): 570 to 643 s each on 16 vCPUs (AMD EPYC, Intel Xeon)."]}